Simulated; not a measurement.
{"formula": "MoO3", "space_group": "Pc", "property": "lattice thermal conductivity", "of": {"temperature_K": 300}, "method": {"name": "harmonic phonons by finite displacements in r²SCAN+rVV10", "program": "Our DFT code for the forces and phonopy 4.13 for the interpolation, with our own scripts for the force constants and sums", "known_error": "In our tests of r²SCAN, 11 of 136 crystals with a measured structure had an imaginary mode, and in 7 crystals whose lowest mode was at 20i to 73i cm⁻¹, VASP's lay within 9 cm⁻¹ of it."}, "notes": ["Wavevectors q are in the reciprocal axes of the conventional cell.", "The remaining notes are on the crystal's structure and ground state.", "The gap in r²SCAN+rVV10 is typically 20 to 30% too narrow, by our tests."], "caution": "The crystal's structure or ground state is in some doubt; see the notes after the results.", "structure": {"cell": {"a": 8.363, "b": 4.878, "c": 5.328, "beta": 112.34}, "sites": [["Mo", "2a", 0, 0.23, 0], ["Mo", "2a", 0.4989, 0.2696, 0.2446], ["O", "2a", -0.024, 0.5398, 0.1695], ["O", "2a", 0.107, -0.0299, 0.8019], ["O", "2a", 0.2937, 0.39, 0.1203], ["O", "2a", 0.482, 0.0244, 0.9339], ["O", "2a", 0.6026, 0.5064, 1.0299], ["O", "2a", 0.8024, 0.0815, 0.8817]], "relaxed_in": "r²SCAN+rVV10", "starting_structure": "a calculated one from the Materials Project"}, "values": {"conductivity_W_per_m_K": null}, "ground_state": {"method": "r²SCAN+rVV10", "program": "our DFT code", "energy_above_hull_meV_per_atom": 79, "magnetic_order": "none"}, "notes_on_the_results": {"notes": ["No conductivity was calculated, since the Boltzmann equation needs every phonon to be real.", "There are imaginary modes at 1 of the 8 wavevectors that were calculated. The lowest calculated mode is 20i cm⁻¹ at q = (1/2, 0, 0). It has 68% of its kinetic energy on Mo and 32% on O, and moves the atoms mostly along b. So the crystal would probably distort at 0 K, unless zero-point motion prevents it. Heat can make such a structure stable, which harmonic phonons can't show.", "The remaining notes are on the crystal's structure and ground state.", "The crystal's relaxation moved far from the starting structure.", "The crystal lies 79 meV per atom above another structure of this formula, in space group P2_1/c.", "Another structure of this formula, a measured one (COD 9014987) in space group Pnma, lies 55 meV per atom below the crystal."]}, "run_times": {"this_property": ["Our DFT code, r²SCAN+rVV10 single point, 217 runs: from 6 s (16 atoms, 128 k-points) to 30 s (32 atoms, 64 k-points) on 16 vCPUs (AMD EPYC), summing to 76 min.", "Our DFT code, r²SCAN DFPT permittivity and Born charges with their ground state (16 atoms, 72 k-points, further k-points of its own for the field's response): 60 s on 16 vCPUs (AMD EPYC).", "phonopy, phonon spectrum and thermal properties from given force constants (16 atoms): 13 s on 4 vCPUs (Intel Xeon).", "phonopy, phonon density of states from given force constants (16 atoms): 5 s on 4 vCPUs (Intel Xeon).", "Together these used 21 vCPU-hours."]}}